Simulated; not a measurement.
{"formula": "Co(BF4)2", "space_group": "C2/c", "property": "magnetic ground state among collinear orders", "method": {"name": "r²SCAN+U+rVV10 (U = 2.3 eV on Co)", "program": "dft", "known_error": "On oxides and halides with a U in our tests, it told rightly whether a magnet has a net moment or is an antiferromagnet in 158 of 184, missed measured ordered moments by 0.3 μB on average, and gave an order to 10 of 11 that really have none. Its competing phases and elements may have used one too. Put on one zero, their energies agreed within 0.13 meV per atom in nine of ten, but about one magnetic run in fifty ended in another state."}, "notes": ["The moments are spins alone, and a site's is that within a sphere whose radius is about 0.4 of its atom's shortest bond.", "In our tests on five chlorides and bromides, the gap in r²SCAN with a U was up to 1.5 eV too narrow. We have tested no fluoride, whose gap may be several eV too narrow."], "caution": "Some of these results are doubtful; see the notes after them.", "structure": {"cell": {"a": 12.194, "b": 6.356, "c": 8.744, "beta": 132.51}, "sites": [["Co", "4e", 0, 0.0322, 0.25], ["B", "8f", 0.0896, 0.2585, 0.0351], ["F", "8f", 0.0599, 0.2053, 0.6436], ["F", "8f", 0.1064, 0.2345, 0.2125], ["F", "8f", 0.1303, 0.451, 0.0272], ["F", "8f", 0.1713, 0.0948, 0.0366]], "relaxed_in": "r²SCAN+U+rVV10 (U = 2.3 eV on Co)", "starting_structure": "a calculated one from the Alexandria database"}, "values": {"magnetic_order": "ferromagnetic", "kind_of_order_is_decided_in_this_method": false, "net_moment_μB_per_formula_unit": 3.0, "magnetisation_T": 0.28, "site_moments_μB": {"Co": 2.63}}, "ground_state": {"method": "r²SCAN+U+rVV10", "program": "dft", "energy_above_hull_meV_per_atom": 11}, "notes_on_the_results": {"notes": ["A second start reached a lower form with another magnetic state, so the kind of order isn't decided.", "The lowest orders that were compared lie within 1 meV per magnetic atom of each other, so in this method the crystal would order only below about 10 K, if at all, unless other pairs of spins couple more strongly.", "Started from a learned potential's guess instead, DFT relaxes the crystal into another form, with space group C2/c and 10.73 Å³ per atom, which is 33 meV per atom lower, and which the energy above the hull doesn't count. That form is antiferromagnetic, with moments of up to 2.68 μB within atomic spheres.", "The magnetic order is undecided, since the lowest states are too close to rank with confidence. One of them has opposed spins and no net moment, and the values are for another.", "This is the lowest state found from 16 collinear starts. The gap depends on the order: in r²SCAN+U+rVV10 and on the same k-points, another state, with opposed spins and no net moment, has a gap that is 0.06 eV wider.", "The electrons with a U may settle in several states, and this is the lowest that a search found in this cell."]}}